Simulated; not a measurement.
{"formula": "Zr3TaRu4", "space_group": "R-3m", "property": "optical response and colour of a metal", "method": {"name": "r²SCAN", "program": "dft", "known_error": "In our tests on 21 metals, its reflectance near 633 nm missed the measured one by 4 percentage points in the median, but by 19 to 28 in copper, TiN and AuAl₂, and in an earlier test by 38 in VN."}, "notes": ["The spectrum is that of independent particles, without local fields or spin–orbit coupling. The free electrons' damping isn't calculated, but taken as 0.1 eV. The transitions between bands are smeared by 0.1 eV, and their lifetimes, which would smooth peaks and dips, are left out.", "A reflectance is a flat surface's at normal incidence, and the colour is that of its mirror reflection in daylight. They and ε are means over polarisations. The film is free-standing and has that mean ε, and the sunlight is AM1.5G. The sphere is far smaller than the wavelength, and a value for a range is a mean over photon energy. The dip is the lowest clear local minimum from 390 to 750 nm, and its place is only rough.", "The lowest plasmon is taken as the first energy at which ε₁ rises through zero with an ε₂ under 2, or under 5 if that zero is sharp. The strongest peak of energy loss can lie far higher. Over 8 eV ε₁ often grazes zero, so the plasmon can be many eV wide, and another zero could have counted. Its energy hasn't been tested against measurement."], "values": {"unscreened_plasma_energy_of_free_electrons_eV": 4.68, "least_unscreened_plasma_energy_over_polarisations_eV": 4.5, "polarisation_of_plasmon_and_onset": "none, as they are those of the mean ε", "lowest_plasmon_eV": 12.52, "interband_onset_eV": null, "reflectance_percent": {"450 nm": 51, "550 nm": 50, "633 nm": 52, "650 nm": 53}, "permittivity_at_633_nm": {"ε1": 7.3, "ε2": 23}, "dip_in_reflectance": {"wavelength_nm": 580, "reflectance_percent": 50}, "interband_ε2": {"0.5 eV": 56, "0.75 eV": 37, "1 eV": 28, "1.25 eV": 26, "1.5 eV": 21, "2 eV": 22, "3 eV": 22, "5 eV": 15}, "colour_CIELAB": {"L*": 76, "a*": 1, "b*": 0, "C*": 1}, "sunlight_absorbed_by_an_opaque_piece_percent": 44, "daylight_through_a_10_nm_film_percent": 20, "width_of_hyperbolic_range_eV": 0.0, "absorption_of_a_small_sphere_in_water_um2_per_um3": {"400 to 700 nm": 9.4, "700 to 1350 nm": 5.2}, "mean_interband_ε2_from_800_to_2500_nm": 31}, "structure": {"cell": {"a": 4.565, "c": 22.405}, "sites": [["Zr", "3a", 0, 0, 0], ["Zr", "6c", 0, 0, 0.2489], ["Ta", "3b", 0, 0, 0.5], ["Ru", "6c", 0, 0, 0.1268], ["Ru", "6c", 0, 0, 0.3771]], "relaxed_in": "r²SCAN", "starting_structure": "a guess, made by putting other elements into another crystal's structure, and relaxing or resizing it with learned potentials"}, "ground_state": {"method": "r²SCAN", "program": "dft", "energy_above_hull_meV_per_atom": 20, "magnetic_order": "none"}, "notes_on_the_results": {"notes": ["The free electrons' plasma energy is 4.68 eV (4.8 across c and 4.5 along c). The mean ε₁ first rises through zero at 1.12 eV, but with an ε₂ of 28 that is too damped to count as a plasmon. The lowest zero that is sharp, or has little loss, is the plasmon at 12.52 eV.", "The mean ε₂ of the transitions between bands is already over 1 at 0.3 eV, the lowest energy that is looked at, so no onset is given. A clear window, in which it stays under 1 just above the plasmon, is looked for only where the plasmon lies under 5 eV.", "The absorption of a small sphere of it in water has no strong, clear peak between 0.5 and 5 eV, but rises to 36 μm² per μm³ by 5 eV. The sphere's plasmon needs ε₁ near −3.5 and a small ε₂.", "From 3.82 eV to 3.95 eV, ε₁ is negative for one polarisation and positive for another. But to count as hyperbolic it has to be larger in size than ε₂ in both, and no such range is 0.05 eV wide. Within that stretch it comes nearest at 3.90 eV, where ε is −0.93 + 22i across c and 1.0 + 22i along c."]}, "run_times": {"this_property": ["r²SCAN single point with independent-particle optics (8 atoms, 500 k-points, 139 bands, k·p interpolation between the k-points): 76 s on 4 vCPUs (AMD EPYC)."]}}